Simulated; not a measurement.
{"formula": "Y2Au4In3", "space_group": "P-3m1", "property": "Mössbauer parameters", "of": {"nucleus": "197Au"}, "method": {"name": "r²SCAN", "program": "dft", "known_error": "Those of linear gold(I) were 11 to 38% too small, and those of square-planar gold(III) up to 1.9 mm/s off, most of all where the measured one is near zero."}, "notes": ["Spin–orbit coupling is left out, which can move the gradients at and beside Au and In. In our tests it moved some heavy elements' by next to nothing, and Bi's in Bi₂Se₃ by over half.", "The line was fitted to shifts from −1.47 to +2.45 mm/s, so one outside that range may be further off."], "values": {"sites": {"Au1": {"isomer_shift_mm_per_s": null, "quadrupole_splitting_mm_per_s": 0.32, "Vzz_1e21_V_per_m2": 3.04, "asymmetry": 0, "Vzz_axis": "along c (along its bonds to Au and In)"}, "Au2": {"isomer_shift_mm_per_s": null, "quadrupole_splitting_mm_per_s": 0.88, "Vzz_1e21_V_per_m2": 8.31, "asymmetry": 0, "Vzz_axis": "along c (along its bonds to In and Y)"}}}, "structure": {"cell": {"a": 4.872, "c": 9.486}, "sites": [["Y", "2d", "1/3", "2/3", 0.2166], ["Au", "2c", 0, 0, 0.3389], ["Au", "2d", "1/3", "2/3", 0.9053], ["In", "1a", 0, 0, 0], ["In", "2d", "1/3", "2/3", 0.5817]], "relaxed_in": "r²SCAN", "starting_structure": "a calculated one from the Alexandria database"}, "ground_state": {"method": "r²SCAN", "program": "dft", "energy_above_hull_meV_per_atom": 74, "magnetic_order": "none"}, "notes_on_the_results": {"notes": ["The parameters are for atoms at rest. Velocities are for the γ ray of 77.3 keV. The splitting has the sign of eQVzz, for the ground level's tabulated quadrupole moment Q of +547 mb (Stone, IAEA, INDC(NDS)-0833, 2021). A site's number counts its element's sites in the structure's order.", "At Au1 the isomer shift comes out as +4.88 mm/s.", "At Au2 the isomer shift comes out as +4.87 mm/s.", "By Löwdin's projections in the DFT code, Au1's d orbitals hold 9.65 electrons, and dxy + dx²−y² − (dxz + dyz)/2 − dz² is −0.04, with z along the axis of Vzz; Au2's d orbitals hold 9.64 electrons, and dxy + dx²−y² − (dxz + dyz)/2 − dz² is +0.01, with z along the axis of Vzz. These counts move charge from anions to cations, so they compare only between sites with like neighbours, and to about 0.03 electron. A positive imbalance makes Vzz more positive, but uneven p orbitals, which aren't counted, often outweigh it.", "The isomer shift is against a source in Pt, from the density at the nucleus by a straight line that is fitted to the measured shifts of 12 sites. It misses those by nearly a fifth of their range, so the shift isn't given as a value."]}, "run_times": {"this_property": ["r²SCAN single point with electric field gradients (9 atoms, 2,601 k-points): 76 s on 4 vCPUs (Intel Xeon).", "r²SCAN single point with electric field gradients on a coarser k-mesh as a check (9 atoms, 1,125 k-points): 71 s on 4 vCPUs (Intel Xeon).", "r²SCAN single point (9 atoms, 576 k-points): 46 s on 4 vCPUs (Intel Xeon).", "Together these used 13 vCPU-minutes."]}}